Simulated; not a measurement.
{"formula": "CdSe", "space_group": "F-43m", "property": "formation and cohesive energy", "units": {"formation energy": "eV per atom", "cohesive energy": "eV per atom"}, "notes": ["These energies are for 0 K, without zero-point motion, and without spin–orbit coupling unless their method names it.", "The starting structure is a calculated one from the Materials Project, with 2 atoms in the primitive cell.", "A method without structure_from relaxed the crystal itself. Its time sums all of its runs on this crystal, with any search of magnetic orders. A method with structure_from starts from that ground state, whose runs its time leaves out, and so does one with relaxed_again_from, which then relaxes the crystal by its own method. Runs on elements and free atoms, which many crystals share, are mostly left out too. Machines differ, so like runs' times can differ severalfold. K-points are counted before symmetry."], "calculated": {"the local density approximation": [{"method": "LDA", "program": "our DFT code", "notes": ["Its PAW files were made for PBE, and in tests two programs' LDA formation energies typically differed by 0.01 eV per atom, and by 0.02 in oxides."], "values": {"formation energy": -0.546}, "vCPU_hours": 0.029, "longest_run": "Our DFT code, LDA single point (2 atoms, 6×6×6 k-mesh, spin-polarised): 5 s on 4 vCPUs (AMD EPYC)"}], "GGAs": [{"method": "AM05", "program": "VASP 6.6.1", "values": {"formation energy": -0.595}}, {"method": "BLYP", "program": "our DFT code", "values": {"formation energy": -0.685}, "vCPU_hours": 0.037, "longest_run": "Our DFT code, BLYP relaxation (2 atoms, 7×7×7 k-mesh, 5 steps): 5 s on 4 vCPUs (AMD EPYC)"}, {"method": "PBE", "program": "our DFT code", "values": {"formation energy": -0.632}, "vCPU_hours": 0.027, "longest_run": "Our DFT code, PBE relaxation (2 atoms, 7×7×7 k-mesh, 5 steps): 5 s on 4 vCPUs (AMD EPYC)"}, {"method": "PBEsol", "program": "our DFT code", "values": {"formation energy": -0.572}, "vCPU_hours": 0.027, "longest_run": "Our DFT code, PBEsol relaxation (2 atoms, 7×7×7 k-mesh, 5 steps): 5 s on 4 vCPUs (AMD EPYC)"}, {"method": "revPBE", "program": "our DFT code", "values": {"formation energy": -0.627}, "vCPU_hours": 0.029, "longest_run": "Our DFT code, revPBE relaxation (2 atoms, 7×7×7 k-mesh, 5 steps): 6 s on 4 vCPUs (AMD EPYC)"}, {"method": "RPBE", "program": "our DFT code", "values": {"formation energy": -0.63}, "vCPU_hours": 0.029, "longest_run": "Our DFT code, RPBE single point (2 atoms, 6×6×6 k-mesh, spin-polarised): 5 s on 4 vCPUs (AMD EPYC)"}], "GGAs with dispersion forces": [{"method": "BEEF-vdW", "program": "VASP 6.6.1", "values": {"formation energy": -0.629}}, {"method": "optB86b-vdW", "program": "VASP 6.6.1", "values": {"formation energy": -0.563}}, {"method": "optB88-vdW", "program": "VASP 6.6.1", "values": {"formation energy": -0.596}}, {"method": "PBE+D3", "program": "our DFT code", "values": {"formation energy": -0.558}, "vCPU_hours": 0.029, "longest_run": "Our DFT code, PBE+D3 single point (2 atoms, 6×6×6 k-mesh, spin-polarised): 5 s on 4 vCPUs (AMD EPYC)"}, {"method": "rev-vdW-DF2", "program": "VASP 6.6.1", "values": {"formation energy": -0.571}}, {"method": "revPBE+D3", "program": "our DFT code", "values": {"formation energy": -0.513}, "vCPU_hours": 0.029, "longest_run": "Our DFT code, revPBE+D3 relaxation (2 atoms, 7×7×7 k-mesh, 5 steps): 5 s on 4 vCPUs (AMD EPYC)"}, {"method": "rVV10", "program": "VASP 6.6.1", "values": {"formation energy": -0.571}}, {"method": "vdW-DF-cx", "program": "VASP 6.6.1", "values": {"formation energy": -0.536}}, {"method": "vdW-DF2", "program": "VASP 6.6.1", "values": {"formation energy": -0.618}}, {"method": "vdW-DF3-opt2", "program": "VASP 6.6.1", "values": {"formation energy": -0.561}}], "meta-GGAs": [{"method": "LAK", "program": "VASP 6.6.1", "values": {"formation energy": -0.844}}, {"method": "MS2", "program": "VASP 6.6.1", "values": {"formation energy": -0.585}}, {"method": "OFR2", "program": "VASP 6.6.1", "notes": ["In our tests this functional took one or more elements, which it isn't run on, to energies that seem too low by over 0.1 eV per atom. A compound could do the same."], "values": {"formation energy": -0.665}}, {"method": "revTPSS", "program": "VASP 6.6.1", "notes": ["In our tests this functional took one or more elements, which it isn't run on, to energies that seem too low by over 0.1 eV per atom. A compound could do the same."], "values": {"formation energy": -0.56}}, {"method": "r²SCAN", "program": "our DFT code", "values": {"formation energy": -0.765, "cohesive energy": 2.56}, "vCPU_hours": 0.038, "longest_run": "Our DFT code, r²SCAN single point (2 atoms, 6×6×6 k-mesh, spin-polarised): 15 s on 4 vCPUs (Intel Xeon)"}, {"method": "r²SCAN", "program": "VASP 6.6.1", "values": {"formation energy": -0.765, "cohesive energy": 2.56}}, {"method": "r²SCAN+D3", "program": "our DFT code", "values": {"formation energy": -0.739}, "vCPU_hours": 0.027, "longest_run": "Our DFT code, r²SCAN+D3 single point (2 atoms, 6×6×6 k-mesh, spin-polarised): 5 s on 4 vCPUs (AMD EPYC)"}, {"method": "r²SCAN+D4", "program": "our DFT code", "values": {"formation energy": -0.749}, "vCPU_hours": 0.023, "longest_run": "Our DFT code, r²SCAN+D4 single point (2 atoms, 6×6×6 k-mesh, spin-polarised): 5 s on 4 vCPUs (AMD EPYC)"}, {"method": "r²SCAN+rVV10", "program": "our DFT code", "values": {"formation energy": -0.726, "cohesive energy": 2.74}, "vCPU_hours": 0.024, "longest_run": "Our DFT code, r²SCAN+rVV10 single point (2 atoms, 6×6×6 k-mesh, spin-polarised): 5 s on 4 vCPUs (Intel Xeon)"}, {"method": "SCAN", "program": "VASP 6.6.1", "values": {"formation energy": -0.702}}], "hybrid functionals": [{"method": "B3LYP", "program": "our DFT code", "values": {"formation energy": -0.809}, "vCPU_hours": 0.11, "longest_run": "Our DFT code, r²SCAN single point (2 atoms, 6×6×6 k-mesh, spin-polarised): 15 s on 4 vCPUs (Intel Xeon)"}, {"method": "HSE06", "program": "our DFT code", "values": {"formation energy": -0.759}, "vCPU_hours": 0.12, "longest_run": "Our DFT code, r²SCAN single point (2 atoms, 6×6×6 k-mesh, spin-polarised): 15 s on 4 vCPUs (Intel Xeon)"}, {"method": "HSE06+D3", "program": "our DFT code", "values": {"formation energy": -0.69}, "vCPU_hours": 0.19, "longest_run": "Our DFT code, HSE06+D3 relaxation (2 atoms, 5×5×5 k-mesh, 4 steps): 22 s on 16 vCPUs (Intel Xeon)"}, {"method": "HSEsol", "program": "our DFT code", "values": {"formation energy": -0.729}, "vCPU_hours": 0.16, "longest_run": "Our DFT code, HSEsol relaxation (2 atoms, 5×5×5 k-mesh, 4 steps): 16 s on 16 vCPUs (Intel Xeon)"}, {"method": "PBE0", "program": "our DFT code", "values": {"formation energy": -0.77}, "vCPU_hours": 0.1, "longest_run": "Our DFT code, r²SCAN single point (2 atoms, 6×6×6 k-mesh, spin-polarised): 15 s on 4 vCPUs (Intel Xeon)"}, {"method": "r²SCAN0", "program": "our DFT code", "values": {"formation energy": -0.865}, "vCPU_hours": 0.15, "longest_run": "Our DFT code, r²SCAN0 single point with band energies (2 atoms, 7×7×7 k-mesh, bands at 1 k-point): 17 s on 16 vCPUs (Intel Xeon)"}, {"method": "r²SCANh", "program": "our DFT code", "values": {"formation energy": -0.807}, "vCPU_hours": 0.11, "longest_run": "Our DFT code, r²SCAN single point (2 atoms, 6×6×6 k-mesh, spin-polarised): 15 s on 4 vCPUs (Intel Xeon)"}]}}